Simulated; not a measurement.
{"formula": "CoSn", "space_group": "P6/mmm", "property": "surface energy and work function", "of": {"face": "(1 0 -1 1)", "termination": "half a plane of Co, with Sn at 1.04 Å beneath it as cut"}, "method": {"name": "r²SCAN on a slab", "program": "dft", "known_error": "In our r²SCAN tests on four faces of Fe and Ni, work functions were 0.25 to 1.0 eV too low, and Fe's mean surface energy matched measurement; other magnets' are untested."}, "notes": ["The slab was started in the crystal's magnetic order, and no other was tried at the face.", "The surface stress is rough: in our test on one face of a metal, it went from 0.8 to 1.9 N/m with the mesh and the thickness.", "The moments are sizes, for each element's outermost atoms, however deep those lie. Each is within a sphere whose radius is about 0.4 of its atom's shortest bond, so a change in that bond at the face changes the value by that alone.", "The cut leaves half of one plane on each side, and a face that ends in a whole plane can have very different values.", "The cut breaks 24.3 Co–Sn (2.59 to 2.65 Å), 6.1 Co–Co (2.59 to 2.65 Å) and 3.0 Sn–Sn (3.03 Å) bonds per nm², for the two new faces together.", "The slab is bare and stoichiometric. A learned potential (PET-OMat) chose its cut and starting positions, from which r²SCAN relaxed it. A reconstruction may have been missed, and no other thickness was tried.", "The values leave out spin–orbit coupling.", "The remaining notes are on the crystal's structure and ground state.", "r²SCAN puts the magnetic metals Cr, Fe and Co too low in energy beside many of their compounds, so one that has been made can seem unstable, most of all where that element is among its competing phases. r²SCAN puts grey tin, the reference for Sn, about 0.1 eV per atom too far below white tin, the metal (against the real difference in Mehl et al., arXiv:2010.07168). So a metal's formation energy can be about 0.1 eV too high for each Sn atom, as our fit to measured intermetallics also finds, with a wide scatter. That changes its energy above the hull only where elemental Sn is a competing phase.", "r²SCAN can give a metal moments that are too large, or that the real one lacks, and can choose the wrong order."], "caution": "Some of these results are doubtful; see the notes after them.", "values": {"surface_energy_J_per_m2": 1.29, "work_function_eV": 4.33, "tensile_surface_stress_averaged_over_directions_N_per_m": 0.8, "outer_atoms_move_out_from_slab_middle_A": {"Co": -0.21}, "moment_within_spheres_of_topmost_atoms_μB": {"Co": 1.79}, "their_moment_within_spheres_in_the_crystal_μB": {"Co": 1.1}}, "structure": {"cell": {"a": 5.256, "c": 4.289}, "sites": [["Co", "3f", 0.5, 0, 0], ["Sn", "1a", 0, 0, 0], ["Sn", "2d", "1/3", "2/3", 0.5]], "relaxed_in": "r²SCAN", "starting_structure": "a calculated one from the Materials Project", "slab": {"atoms": 48, "thickness_A": 12.4, "surface_cell": {"a": 5.3, "b": 12.46, "gamma": 91.1}}}, "ground_state": {"method": "r²SCAN", "program": "dft", "energy_above_hull_meV_per_atom": 52, "magnetic_order": "antiferromagnetic"}, "notes_on_the_results": {"notes": ["Another cut of this face, which the learned potential puts about as low or lower, wasn't calculated to the end or failed a check.", "The remaining notes are on the crystal's structure and ground state.", "Learned potentials relaxed some other structures of this formula and put them higher, and DFT didn't calculate them, so one may still be lower.", "A non-collinear magnetic order, of which none was calculated, is likely to be lower.", "In its magnetic order, a distortion strains the crystal by up to 1.6% and shifts atoms by up to 0.02 Å, which is averaged out in the structure that is given."]}, "run_times": {"this_property": ["The learned potential PET-OMat, first guess at the structure, which DFT may not use (12 atoms): 9 s on 4 vCPUs (Intel Xeon).", "The learned potential PET-OMat, screening and relaxations of candidate slabs, 3 runs (at most 96 atoms): from 48 s (1 face) to 2.2 min (12 faces) on 16 vCPUs (Intel Xeon), summing to 3.8 min.", "r²SCAN relaxation in a fixed cell, with its SCF unconverged, 4 runs (spin-polarised, cell with vacuum): from 15 min (36 atoms, 35 k-points) to 62 min (48 atoms, 21 k-points) on 16 vCPUs, summing to 2.0 h.", "r²SCAN relaxation in a fixed cell, 3 runs (spin-polarised, cell with vacuum): from 42 min (24 atoms, 49 k-points, 5 steps) to 4.0 h (48 atoms, 21 k-points, 13 steps) on 16 vCPUs (AMD EPYC), summing to 5.9 h.", "r²SCAN relaxation in a fixed cell, 3 runs (spin-polarised, cell with vacuum): from 67 min (36 atoms, 35 k-points, 5 steps) to 3.7 h (48 atoms, 21 k-points, 6 steps) on 32 vCPUs, summing to 6.1 h.", "r²SCAN single point, with its SCF unconverged, 5 runs (spin-polarised): from 9.0 min (12 atoms, 1,155 k-points) to 45 min (36 atoms, 77 k-points, cell with vacuum) on 16 vCPUs (AMD EPYC), summing to 1.8 h.", "r²SCAN single point, with its SCF unconverged, 2 runs (48 atoms, 55 k-points, spin-polarised, cell with vacuum): 47 min to 1.7 h each on 32 vCPUs (AMD EPYC).", "r²SCAN single point, 7 runs (spin-polarised): from 12 min (12 atoms, 1,155 k-points) to 60 min (36 atoms, 77 k-points, cell with vacuum) on 32 vCPUs, summing to 3.7 h.", "r²SCAN single point, 4 runs (12 atoms, spin-polarised): from 61 s (968 k-points) to 4.7 min (1,155 k-points) on 16 vCPUs (AMD EPYC), summing to 10 min.", "r²SCAN single point, out of memory (48 atoms, 55 k-points, spin-polarised, cell with vacuum): 5 s on 32 vCPUs (AMD EPYC).", "Together these used 554 vCPU-hours.", "These runs were for 6 cuts of its faces together."]}}